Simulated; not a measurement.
{"formula": "Tl3Pm2AcTe6", "space_group": "C2/m", "property": "relaxed structure and formation energy", "method": {"name": "r²SCAN+rVV10", "program": "our DFT code", "known_error": "On compounds with a large volume per atom in our tests, it missed measured formation enthalpies by 0.06 eV per atom and volumes by 1.7% on average."}, "notes": ["A learned potential took the relaxation's first steps, and DFT finished it. No distortion of lower symmetry was looked for, except any that an order of spins or orbitals brings, so the crystal may be unstable against one.", "The values with spin–orbit coupling rest on a further run, with no atom moved. All the others leave it out. In our tests on six compounds, our DFT code and VASP differed by 0.01 eV per atom on average in the coupling's effect on the formation energy.", "The hull is built from a list of measured and predicted phases of these elements, in the same method. Most of those were relaxed by a learned potential and then loosely by DFT, which in a few left the potential's cell as it was.", "The density takes Pm's mass number as 145.", "A label such as Tl1 counts that element's sites, in the structure's order.", "Our list of phases has no other structure of this formula, so none was compared.", "Pm is calculated as trivalent, with its 4f electrons held in the core, so their moment and levels are left out. Its PAW file is pslibrary's, regenerated with an added f projector that was set by agreement with VASP.", "Holding 4f in the core leaves false steps in formation energy from one lanthanide to the next. The energy above the hull mostly cancels these steps. A frozen 4f shell overstates the lanthanides' contraction. In our r²SCAN tests against measured cells, insulators' volumes were typically 2% too large with Pr or Nd and 1 to 2% too small with Dy to Tm, against 0.5% too large with Y, La or Lu.", "Promethium and actinium have no stable isotopes, so this crystal is radioactive.", "Without spin–orbit coupling, a narrow gap in r²SCAN+rVV10 of a compound of Sb, Te, Hg or Tl can be too wide as well as too narrow.", "With spin–orbit coupling a gap in r²SCAN+rVV10 is usually too narrow, so it needn't be nearer the real one than the gap without.", "Its values with spin–orbit coupling are our DFT code's without it, plus the changes that VASP finds in r²SCAN, since our DFT code can't add it with our PAW files that hold 4f electrons in the core."], "values": {"formation_energy_eV_per_atom": -1.273, "energy_above_hull_meV_per_atom": 13, "band_gap_eV": 0.96, "gap_is_direct": false, "least_direct_gap_eV": 1.75, "density_g_per_cm3": 7.12, "volume_Å3_per_atom": 36.86, "magnetic_order_without_4f_moments": "none", "formation_energy_with_spin_orbit_eV_per_atom": -1.233, "band_gap_with_spin_orbit_eV": 0.85, "least_direct_gap_with_spin_orbit_eV": 1.56, "dimensions_of_bonding": 3, "is_polar": false, "nearest_neighbours_Å": {"Pm–Te": 3.16, "Ac–Te": 3.29, "Tl–Te": 3.39}, "neighbours": {"Tl1": "6 Te (2 at 3.39 and 4 at 3.49 Å) [TlTe₆ octahedron, angles 82 to 98°]", "Tl2": "6 Te (2 at 3.40, 2 at 3.48 and 2 at 3.49 Å) [TlTe₆ octahedron, angles 82 to 100°]", "Pm": "6 Te (2 at 3.16, 2 at 3.17 and 2 at 3.18 Å) [PmTe₆ octahedron]", "Ac": "6 Te (2 at 3.29 and 4 at 3.31 Å) [AcTe₆ octahedron]", "Te1": "2 Pm at 3.16 Å, 1 Ac at 3.29 Å and 3 Tl (1 at 3.39 and 2 at 3.48 Å)", "Te2": "2 Pm at 3.17 and 3.18 Å, 1 Ac at 3.31 Å and 3 Tl (1 at 3.40 and 2 at 3.49 Å)"}, "lowest_mixture_of_other_formulas": [{"formula": "TlPmTe2", "space_group": "R-3m", "share_of_atoms": 0.667, "formation_energy_eV_per_atom": -1.254, "structure_is_by_analogy": true}, {"formula": "TlAc5Te8", "space_group": "I-4", "share_of_atoms": 0.212, "formation_energy_eV_per_atom": -1.781, "structure_is_by_analogy": true}, {"formula": "Tl9AcTe6", "space_group": "I4/m", "share_of_atoms": 0.121, "formation_energy_eV_per_atom": -0.598, "structure_is_by_analogy": true}], "energy_above_that_mixture_meV_per_atom": 13}, "structure": {"cell": {"a": 7.967, "b": 13.785, "c": 8.481, "beta": 108.23}, "sites": [["Tl", "2a", 0, 0, 0], ["Tl", "4g", 0, 0.3372, 0], ["Pm", "4h", 0, 0.1672, 0.5], ["Ac", "2d", 0, 0.5, 0.5], ["Te", "4i", 0.2272, 0, 0.7225], ["Te", "8j", 0.249, 0.3267, 0.7265]], "relaxed_in": "r²SCAN+rVV10", "before_relaxation": {"source": "a calculated one from the Alexandria database", "space_group": "C2/m", "cell": {"a": 8.034, "b": 13.906, "c": 8.595, "beta": 108.16}, "sites": [["Tl", "2a", 0, 0, 0], ["Tl", "4g", 0, 0.3362, 0], ["Pm", "4h", 0, 0.167, 0.5], ["Ac", "2d", 0, 0.5, 0.5], ["Te", "4i", 0.227, 0, 0.7199], ["Te", "8j", 0.2476, 0.327, 0.7229]]}}, "notes_on_the_results": {"notes": ["Through its 6 Te, each Tl shares edges with 6 Tl, 4 Pm and 2 Ac, and corners with 4 Pm and 2 Ac. Through its 6 Te, Pm shares edges with 6 Tl, 3 Pm and 3 Ac, and corners with 6 Tl. Through its 6 Te, Ac shares edges with 6 Tl and 6 Pm, and corners with 6 Tl.", "The formation energy is relative to hcp Tl, double hcp Pm, fcc Ac and trigonal Te.", "No moments survive from a start with parallel spins.", "The band gap is indirect, from the zone-boundary point k = (0, 0, 0.5) to the zone-boundary point k = (0.5, 0.5, −0.5). The least direct gap lies at the zone-boundary point k = (0, 0, 0.5). Here k is in the reciprocal axes of the conventional cell.", "In VASP's r²SCAN, the gap with spin–orbit coupling is 0.90 eV, against 1.01 eV without it. Its band edges weren't searched for again with spin–orbit coupling, so its gap with that may be too wide."]}, "run_times": {"relaxation_and_ground_state": ["The learned potential PET-OMat, first guess at the structure, which DFT may not use (12 atoms): 6 s on 4 vCPUs (AMD EPYC).", "Our DFT code, r²SCAN+rVV10 single point (12 atoms, 3×3×3 k-mesh, spin-polarised): 2.4 min on 4 vCPUs (Intel Xeon).", "Our DFT code, r²SCAN+rVV10 relaxation, 2 runs (12 atoms): 59 s (100 k-points, 2 steps) and 61 s (3×3×3 k-mesh, 6 steps) on 16 vCPUs (Intel Xeon).", "Our DFT code, r²SCAN+rVV10 single point with band energies, 2 runs (12 atoms, 3×3×3 k-mesh): 19 s (bands at 81 k-points) and 25 s (bands at 58 k-points) on 16 vCPUs (Intel Xeon)."]}}